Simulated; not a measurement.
{"what": "The least recoil energy that knocks OH off a surface, as in sputtering and in the ion step of plasma atomic layer etching", "surface": "hydroxylated monoclinic HfO₂(-111), with 2.3 terminal OH and 2.3 bridging OH per nm²", "kick": "It's given to the group OH, led by its O, along the outward normal. All its atoms get the same velocity, whereas a real collision usually hits one. Of a recoil of the O alone, only 94% would be the motion of the group as a whole, so its threshold could be quite different.", "series": "Other records change the material, its ending, the modifier, its coverage, the kicked atoms or the angle.", "method": "Born–Oppenheimer molecular dynamics in plane-wave PAW DFT, with r²SCAN in VASP, a cutoff of 400 eV and no dipole correction. It has Γ alone, Gaussian smearing of 0.08 eV, whose free energy it follows, and the PAW files H, Hf_pv and O.", "search": "The kicked atoms are given one common velocity, and the rest start still, at 0 K. Velocity Verlet moves them on VASP's forces, with no thermostat and a time step that keeps each move under about 0.1 Å. As bonds stretch, the electrons are solved again from spin-polarised starts, and a lower state is taken. A trial near the threshold then goes back to about where that state became the lower. The energy that it still gains is added to the outward motion of the kicked atoms and their ligands. A trial ends once the leading atom has turned back, or has come clear, with whatever it carries, by 2.5 Å more than the covalent radii's sum and at least 4 Å, or by 0.8 Å less once it's over the whole slab and pulled by under 0.2 eV/Å. One that does neither in 1.6 ps or 700 steps, or that nears the slab's next image, counts as not leaving. One that is clear counts as leaving if it has energy to spare. That is its kinetic energy along the normal, less the binding that remains and the numerical drift of the total energy, of which a hot molecule, or one with atoms that weren't kicked, is charged only its rise's share. The binding comes from the slab and the fragment calculated apart, each neutral and as it stands. Kicks are tried until one that takes it off and one that doesn't lie within 6%. That assumes that a stronger kick never does less, which can fail where the atom runs into others or can take them with it. Where that seemed likely, a weaker kick was tried too.", "limits": "This is one site and one direction, and counts only the first flight. What leaves is taken to be neutral, and the electrons stay in their lowest state that was found. Their total spin is free to change, which a real flight may be too quick for, and would then cost more. There are no vibrations, which would spread the threshold, and no spin–orbit coupling, which would lower it for a heavy open-shell atom. It isn't the ion energy at which sputtering begins, since an ion passes on only part of its energy, and that has to be turned outwards.", "check_against_measurements": "Three thresholds in r²SCAN were checked against electron-beam damage. A threshold's largest part is the energy to free an atom, which was checked by 24 elements' cohesive energies, without zero-point or spin–orbit terms. In r²SCAN those are a mean of 0.36 eV (6%) off, and the differences between elements 0.51 eV (25%), of which 94% have the right sign. The three thresholds meet the marks that were set beforehand, and those differences miss theirs, of 20%. Neither check has a surface of this sort, so it's unchecked.", "slab": "Hf₃₆H₁₂O₇₈, over 131 Å². The slab was cut from the bulk crystal, with 3 trilayers, of which the lowest is held. Water was split on it, at places that were sought with the learned potential PET-MAD and ranked in r²SCAN+rVV10. Its back has the same ending, which is held too. A terminal OH can lean over to bridge two Hf at almost no change of energy, so an adsorbate can move it. On the like face of ZrO₂ every OH is bridging. Its lattice is r²SCAN+rVV10's, from our DFT code. Its free atoms were relaxed in r²SCAN in VASP, to a largest force of 0.04 eV/Å.", "threshold_in_r²SCAN": {"eV": 7.78, "between_eV": [7.591, 8.009], "found": "where the spare energy vanishes, by interpolation", "the_O_leaves_just_above_it_as": "OH", "ratio_to_the_frozen_removal_energy": 1.15}, "the_kicked_atoms": {"about": "In r²SCAN, before the kick. Bonds are judged by distance, up to 1.25 times the covalent radii's sum, but none is counted between a compound's cations, and only one for an H on a non-metal. Bader's charges scatter by about 0.1 e between like atoms.", "kicked_mass_Da": 17.0, "depth_of_the_O_under_the_highest_atom_Å": 1.22, "bonds_to_the_rest_Å": {"O–Hf": [2.12, 2.16]}, "bonds_within_the_group_Å": {"O–H": [1.0]}, "Bader_charges_e": {"the_kicked_O": -1.34, "the_whole_group": -0.66, "mean_of_the_atoms_that_hold_it": {"Hf": 2.63}}, "the_slab's_gap_on_these_k_points_eV": 4.91}, "frozen_removal_energy": {"about": "The energy to take the kicked atoms far away with every atom frozen, theirs and the slab's, as single points on the r²SCAN structure. The slab and the free atoms are each neutral, and each the lowest that a few starting spins led to. The other methods start from r²SCAN's electronic states, and only rVV10 has long-range dispersion. Nothing relaxes, so it's more than a desorption energy.", "eV": {"r²SCAN": 6.78, "r²SCAN+rVV10": 6.9, "PBEsol": 7.07, "RPBE": 6.09, "HSE06": 6.63}, "the_methods": "agree that it costs energy", "spread_eV": 0.98, "spread_%_of_r²SCAN's": 14.5, "moments_in_r²SCAN_μB": {"free OH": 1, "the slab that is left": 1.0}}, "trials_in_r²SCAN": [{"kick_eV": 7.591, "outcome": "OH comes clear, but would fall back", "after_fs": 92, "steps_calculated": 67, "highest_rise_of_the_group's_centre_Å": 3.95, "kinetic_energy_along_the_normal_eV": 0.45, "binding_that_remains_eV": 0.6, "spare_eV": -0.26, "gained_by_changes_of_spin_state_eV": 0.01, "drift_of_the_total_energy_%_of_the_kick": 1.4}, {"kick_eV": 8.009, "outcome": "OH leaves", "after_fs": 75, "steps_calculated": 58, "highest_rise_of_the_group's_centre_Å": 3.89, "kinetic_energy_along_the_normal_eV": 0.94, "binding_that_remains_eV": 0.52, "spare_eV": 0.32, "gained_by_changes_of_spin_state_eV": 0.01, "drift_of_the_total_energy_%_of_the_kick": 1.2}, {"kick_eV": 9.792, "outcome": "OH leaves", "after_fs": 56, "steps_calculated": 50, "highest_rise_of_the_group's_centre_Å": 4.03, "kinetic_energy_along_the_normal_eV": 2.84, "binding_that_remains_eV": 0.41, "spare_eV": 2.32, "gained_by_changes_of_spin_state_eV": 0.02, "drift_of_the_total_energy_%_of_the_kick": 1.1}], "the_slowest_flight_that_left": {"about": "In r²SCAN, after the kick of 8.009 eV. The rise, the kinetic energy and the pull are along the normal, for the centre of mass of the kicked atoms with any ligands that hung on them, less any that have broken away. Their moment is that within the PAW spheres, which hold only part of it.", "columns": ["fs", "rise_Å", "kinetic_energy_eV", "the_cell's_potential_energy_eV", "pull_back_eV_per_Å", "moment_μB"], "rows": [[5.77, 0.54, 6.82, 1.19, 3.59, 0.0], [12.19, 1.06, 4.9, 2.93, 3.45, 0.0], [19.66, 1.56, 3.36, 4.29, 2.54, 0.0], [28.43, 2.06, 2.32, 5.31, 1.73, 0.0], [38.65, 2.54, 1.69, 5.83, 1.07, 0.36], [50.05, 3.01, 1.3, 6.08, 0.67, 0.44], [64.92, 3.54, 1.03, 6.32, 0.35, 0.48]], "hardest_pull_eV_per_Å": 3.8, "at_a_rise_of_Å": 0.8, "as_OH_comes_clear": {"angle_from_the_normal_deg": 29, "kinetic_energy_of_its_sideways_motion_eV": 0.28, "kinetic_energy_of_its_rotation_and_vibration_eV": 0.02, "kinetic_energy_of_the_slab_eV": 0.46, "largest_move_of_an_atom_of_the_slab_Å": 0.6}}, "tests_of_the_method": {"The frozen removal energy in r²SCAN on a shifted 2×2 mesh": {"eV": 6.79, "difference_eV": 0.0, "difference_%": 0.1}}, "structure": {"about": "In Å, with atoms counted from 0.", "cell": [[11.87, 0.0, 0.0], [-4.945, 11.033, 0.0], [0.0, 0.0, 25.3]], "symbols": ["H", "H", "H", "O", "O", "O", "H", "H", "H", "O", "O", "O", "O", "O", "O", "O", "O", "O", "Hf", "Hf", "Hf", "O", "O", "O", "Hf", "Hf", "Hf", "Hf", "Hf", "Hf", "O", "O", "O", "Hf", "Hf", "Hf", "O", "O", "O", "O", "O", "O", "O", "O", "O", "O", "O", "O", "O", "O", "O", "O", "O", "O", "Hf", "Hf", "Hf", "Hf", "Hf", "Hf", "O", "O", "O", "Hf", "Hf", "Hf", "O", "O", "O", "Hf", "Hf", "Hf", "O", "O", "O", "O", "O", "O", "O", "O", "O", "O", "O", "O", "O", "O", "O", "O", "O", "O", "Hf", "Hf", "Hf", "O", "O", "O", "Hf", "Hf", "Hf", "Hf", "Hf", "Hf", "O", "O", "O", "Hf", "Hf", "Hf", "O", "O", "O", "O", "O", "O", "O", "O", "O", "H", "H", "H", "O", "O", "O", "H", "H", "H"], "positions": [[0.148, 4.439, 2.0], [6.411, 8.122, 2.001], [5.751, 0.775, 2.004], [0.933, 4.409, 2.553], [7.196, 8.091, 2.554], [6.536, 0.742, 2.556], [1.708, 5.995, 2.787], [-3.897, 9.674, 2.787], [7.313, 2.317, 2.789], [2.221, 6.74, 3.193], [-3.384, 10.418, 3.194], [7.827, 3.063, 3.194], [-0.62, 7.793, 3.717], [10.59, 0.437, 3.717], [4.985, 4.115, 3.717], [4.84, 7.878, 3.891], [4.18, 0.523, 3.891], [-1.425, 4.201, 3.891], [9.5, 2.307, 4.263], [-1.71, 9.662, 4.263], [3.895, 5.984, 4.263], [2.403, 9.348, 4.307], [8.008, 5.67, 4.308], [1.743, 1.992, 4.309], [-1.849, 6.241, 4.467], [4.416, 9.918, 4.467], [3.756, 2.563, 4.468], [0.655, 3.841, 4.484], [6.92, 7.519, 4.484], [6.26, 0.164, 4.485], [-2.957, 8.05, 4.527], [8.253, 0.694, 4.528], [2.648, 4.372, 4.528], [1.168, 7.764, 4.787], [0.508, 0.409, 4.787], [6.774, 4.087, 4.787], [0.213, 5.793, 5.187], [6.478, 9.47, 5.187], [5.817, 2.116, 5.188], [-0.556, 2.245, 5.378], [5.71, 5.923, 5.378], [0.104, 9.6, 5.378], [2.897, 6.879, 5.728], [-2.708, 10.556, 5.728], [8.502, 3.201, 5.728], [-1.902, 6.449, 6.431], [4.363, 10.126, 6.431], [3.703, 2.771, 6.431], [6.61, 0.144, 6.788], [7.271, 7.499, 6.788], [1.005, 3.822, 6.788], [0.866, 7.658, 6.933], [6.471, 3.98, 6.933], [0.206, 0.303, 6.933], [-0.117, 5.653, 7.292], [5.488, 1.976, 7.293], [6.148, 9.331, 7.292], [5.995, 5.953, 7.54], [-0.27, 2.276, 7.54], [0.39, 9.631, 7.54], [4.226, 0.411, 7.615], [4.886, 7.766, 7.615], [-1.379, 4.088, 7.615], [-2.697, 10.847, 7.75], [2.908, 7.17, 7.75], [8.513, 3.492, 7.75], [9.625, 1.682, 7.684], [-1.585, 9.038, 7.684], [4.02, 5.36, 7.684], [-2.848, 7.474, 7.979], [8.362, 0.119, 7.979], [2.757, 3.797, 7.98], [8.036, 5.467, 8.35], [2.431, 9.145, 8.35], [1.771, 1.79, 8.35], [1.629, 5.631, 8.489], [7.234, 1.953, 8.489], [-3.976, 9.308, 8.489], [-1.06, 6.676, 8.839], [5.205, 10.353, 8.839], [4.545, 2.998, 8.839], [5.988, 6.211, 9.566], [0.383, 9.889, 9.566], [-0.277, 2.533, 9.566], [-2.412, 10.873, 9.919], [8.798, 3.518, 9.919], [3.193, 7.196, 9.919], [-3.18, 7.343, 10.07], [3.085, 11.021, 10.07], [2.424, 3.666, 10.07], [2.128, 9.034, 10.5], [7.733, 5.357, 10.5], [1.468, 1.679, 10.5], [-0.012, 5.072, 10.746], [6.254, 8.749, 10.746], [5.593, 1.394, 10.746], [-3.624, 9.278, 10.804], [7.586, 1.923, 10.804], [1.981, 5.6, 10.804], [-1.111, 6.888, 10.797], [5.155, 10.566, 10.797], [4.494, 3.21, 10.797], [0.901, 7.448, 10.986], [6.506, 3.77, 10.986], [0.241, 0.093, 10.986], [-1.259, 3.464, 11.015], [-0.599, 10.819, 11.015], [5.006, 7.141, 11.015], [-1.545, 8.923, 11.39], [4.059, 5.245, 11.39], [9.665, 1.567, 11.39], [-2.346, 5.343, 11.547], [3.92, 9.021, 11.547], [3.259, 1.666, 11.546], [6.683, 6.396, 12.073], [1.078, 10.073, 12.073], [0.417, 2.718, 12.073], [7.193, 7.143, 12.49], [1.588, 10.82, 12.49], [0.928, 3.465, 12.49], [7.971, 8.698, 12.728], [7.311, 1.342, 12.728], [1.705, 5.02, 12.728], [-3.12, 8.659, 13.294], [8.09, 1.303, 13.294], [2.485, 4.981, 13.294]], "held_atoms": [0, 1, 2, 3, 4, 5, 6, 7, 8, 9, 10, 11, 12, 13, 14, 15, 16, 17, 18, 19, 20, 21, 22, 23, 24, 25, 26, 27, 28, 29, 30, 31, 32, 33, 34, 35, 36, 37, 38, 39, 40, 41, 42, 43, 44], "kicked_atoms": [114, 117], "direction_of_the_kick": [0, 0, 1], "moves_of_over_0.2_Å_by_the_end_of_the_trial_at_8.009_eV": {"O 114": [-1.02, 0.02, 3.87], "H 117": [-1.02, -0.29, 4.16], "O 120": [0.19, 0.57, 0.07], "H 123": [0.03, 0.3, 0.17]}}, "run_times": ["r²SCAN relaxation in VASP (126 atoms): 654 s on 32 vCPUs (AMD EPYC).", "single point in VASP (r²SCAN), 7 runs (124 to 126 atoms): 118 to 1,205 s each on 32 vCPUs (AMD EPYC, Intel Xeon).", "single points of a free atom or molecule in VASP, in several spin states (r²SCAN), 4 runs (2 atoms): 47 to 83 s each on 16 vCPUs (AMD EPYC, Intel Xeon).", "a leg of a r²SCAN trajectory in VASP, 6 runs (126 atoms): 3,053 to 4,629 s each on 32 vCPUs (AMD EPYC).", "single points in VASP (r²SCAN, r²SCAN+rVV10, PBEsol, RPBE), 2 runs (124 to 126 atoms): 376 to 547 s each on 32 vCPUs (AMD EPYC, Intel Xeon).", "single points of a free atom or molecule in VASP, in several spin states (r²SCAN, r²SCAN+rVV10, PBEsol, RPBE) (2 atoms): 54 s on 16 vCPUs (Intel Xeon).", "r²SCAN single point in VASP, with Bader's charges by critic2 (126 atoms): 134 s on 32 vCPUs (Intel Xeon).", "single points in VASP (r²SCAN, HSE06), 2 runs (124 to 126 atoms): 1,081 to 1,881 s each on 32 vCPUs (AMD EPYC).", "single points of a free atom or molecule in VASP, in several spin states (r²SCAN, HSE06) (2 atoms): 49 s on 16 vCPUs (Intel Xeon)."]}